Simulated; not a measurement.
{"formula": "Ir2ZrGe", "space_group": "Cmcm", "property": "optical response and colour of a metal", "method": {"name": "r²SCAN", "program": "dft", "known_error": "In our tests on 21 metals, its reflectance near 633 nm missed the measured one by 4 percentage points in the median, but by 19 to 28 in copper, TiN and AuAl₂, and in an earlier test by 38 in VN."}, "notes": ["The spectrum is that of independent particles, without local fields or spin–orbit coupling. The free electrons' damping isn't calculated, but taken as 0.1 eV. The transitions between bands are smeared by 0.1 eV, and their lifetimes, which would smooth peaks and dips, are left out.", "A reflectance is a flat surface's at normal incidence, and the colour is that of its mirror reflection in daylight. They and ε are means over polarisations. The film is free-standing and has that mean ε, and the sunlight is AM1.5G. The sphere is far smaller than the wavelength, and a value for a range is a mean over photon energy.", "The lowest plasmon is taken as the first energy at which ε₁ rises through zero with an ε₂ under 2, or under 5 if that zero is sharp. The strongest peak of energy loss can lie far higher. Over 8 eV ε₁ often grazes zero, so the plasmon can be many eV wide, and another zero could have counted. Its energy hasn't been tested against measurement."], "structure": {"cell": {"a": 3.682, "b": 9.993, "c": 7.052}, "sites": [["Ir", "8f", 0, 0.1321, 0.0484], ["Zr", "4c", 0, 0.4514, 0.25], ["Ge", "4c", 0, 0.7334, 0.25]], "relaxed_in": "r²SCAN", "starting_structure": "a calculated one from the Alexandria database"}, "values": {"unscreened_plasma_energy_of_free_electrons_eV": 3.21, "least_unscreened_plasma_energy_over_polarisations_eV": 2.49, "polarisation_of_plasmon_and_onset": "along a", "lowest_plasmon_eV": 22.17, "interband_onset_eV": null, "reflectance_percent": {"450 nm": 48, "550 nm": 52, "633 nm": 52, "650 nm": 52}, "permittivity_at_633_nm": {"ε1": 8.3, "ε2": 23}, "interband_ε2": {"0.5 eV": 49, "0.75 eV": 40, "1 eV": 30, "1.25 eV": 24, "1.5 eV": 23, "2 eV": 23, "3 eV": 17, "5 eV": 10}, "colour_CIELAB": {"L*": 77, "a*": -1, "b*": 3, "C*": 4}, "sunlight_absorbed_by_an_opaque_piece_percent": 46, "daylight_through_a_10_nm_film_percent": 20, "width_of_hyperbolic_range_eV": 0.0, "absorption_of_a_small_sphere_in_water_um2_per_um3": {"400 to 700 nm": 11, "700 to 1350 nm": 4.6}, "mean_interband_ε2_from_800_to_2500_nm": 32}, "ground_state": {"method": "r²SCAN", "program": "dft", "energy_above_hull_meV_per_atom": 97, "magnetic_order": "none"}, "notes_on_the_results": {"notes": ["The free electrons' plasma energy is 3.21 eV (4.2 along a, 2.5 along b and 2.6 along c). The plasmon is given for light polarised along a, where the crystal conducts best. That polarisation's ε₁ first rises through zero at 1.24 eV, but with an ε₂ of 26 that is too damped to count as a plasmon. The lowest zero that is sharp, or has little loss, is the plasmon at 22.17 eV.", "For light polarised along a, the ε₂ of the transitions between bands is already over 1 at 0.3 eV, the lowest energy that is looked at, so no onset is given. A clear window, in which it stays under 1 just above the plasmon, is looked for only where the plasmon lies under 5 eV.", "At 633 nm, depending on the polarisation, it reflects 56% along a, 47% along b and 55% along c, a contrast of 9 points.", "The absorption of a small sphere of it in water has no strong, clear peak between 0.5 and 5 eV, but rises to 42 μm² per μm³ by 5 eV. The sphere's plasmon needs ε₁ near −3.5 and a small ε₂.", "From 3.97 eV to 4.85 eV, ε₁ is negative for one polarisation and positive for another, and that is the widest of several such stretches. But to count as hyperbolic it has to be larger in size than ε₂ in both, and no such range is 0.05 eV wide. Within that stretch it comes nearest at 4.08 eV, where ε is −1.9 + 16i along a, 1.5 + 13i along b and 1.2 + 14i along c."]}, "run_times": {"this_property": ["r²SCAN single point with independent-particle optics (8 atoms, 432 k-points, 216-point k-mesh for the optics, 132 bands, k·p interpolation between the k-points): 4.5 min on 4 vCPUs (Intel Xeon)."]}}